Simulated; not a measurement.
{"formula": "TmLuS2Br2", "space_group": "Pmm2", "property": "refractive index and optical absorption", "method": {"name": "r²SCAN+rVV10 by independent particles, moved to HSE06's gap, without excitons, local fields, phonons or spin–orbit coupling", "program": "our DFT code", "known_error": "We have no test with 4f electrons held in the core, and in our tests on 54 other crystals with direct gaps over 1.2 eV, it missed the refractive index measured below the gap by 3% on average."}, "notes": ["Local fields would lower the index and the absorption most for light polarised perpendicular to its layers. In our tests on four layered semiconductors, that index less the one within the layers was 0.2 to 0.6 too high, so a large birefringence may be half the real one, and a small one many times too small or of the wrong sign. The 4f electrons of Tm are held in the core, so every transition from or to them is missing, and the real crystal can absorb light below these onsets.", "The onsets share the error of HSE06's gap. In our tests on six semiconductors with 4f electrons in the core, HSE06's gap was narrower than the measured one, mostly an edge of absorption, by 0.35 eV on average and by up to 0.6.", "The remaining notes are on the crystal's structure and ground state.", "Tm is calculated as trivalent, with its 4f electrons held in the core, so their moment and levels are left out. Its PAW file is pslibrary's, regenerated with an added f projector that was set by agreement with VASP.", "Tm's empty 4f level may really lie below the conduction band, and narrow the gap.", "The gap in r²SCAN+rVV10 is usually too narrow, unless a real 4f level lies inside it."], "values": {"refractive_index_at_long_wavelengths": 2.13, "electronic_permittivity": 4.52, "refractive_index_at_589_nm": 2.21, "refractive_index_at_589_nm_by_polarisation": {"along a": 2.22, "along b": 2.27, "along c": 2.12}, "birefringence_at_long_wavelengths": 0.112, "birefringence_at_589_nm": 0.146, "abbe_number": 20, "onset_of_direct_absorption_at_1_per_μm_eV": 4.45, "onset_above_band_gap_eV": 0.65, "onset_of_direct_absorption_at_10_per_μm_eV": 4.51, "direct_absorption_at_589_nm_per_μm": 0, "efficiency_of_an_ideal_solar_cell_0.5_μm_thick_by_direct_absorption_percent": 0.0}, "structure": {"cell": {"a": 3.947, "b": 5.272, "c": 7.994}, "sites": [["Tm", "1a", 0, 0, 0], ["Lu", "1d", 0.5, 0.5, 0.273], ["S", "1b", 0, 0.5, 0.0464], ["S", "1c", 0.5, 0, 0.2291], ["Br", "1b", 0, 0.5, 0.5122], ["Br", "1c", 0.5, 0, 0.7592]], "relaxed_in": "r²SCAN+rVV10", "starting_structure": "a calculated one from the Open Quantum Materials Database"}, "ground_state": {"method": "r²SCAN+rVV10", "program": "our DFT code", "energy_above_hull_meV_per_atom": 0, "magnetic_order_without_4f_moments": "none"}, "notes_on_the_results": {"notes": ["Every transition is moved up by 0.64 eV, which makes the least direct gap 3.80 eV, as in HSE06. That is also its band gap.", "The transition across r²SCAN+rVV10's least direct gap, at Γ, is forbidden or nearly so: its Kane energy 2|p|²/m is under 0.01 eV. The first transition at that point whose mean Kane energy is 1 eV or more lies 0.70 eV higher.", "Direct absorption that is under 1 per μm, but can still matter in a thick piece, begins at the least direct gap of 3.80 eV.", "Some polarisation reaches 1 per μm at 4.44 eV, and at 4.53 eV all of them do, a spread of 0.09 eV. By axis, it is first reached at 4.44 eV along a, 4.46 eV along b and 4.53 eV along c.", "Up to 11 eV, the mean ε₂, smoothed by 0.1 eV, has peaks of 6.8 at 5.2 eV, 5.8 at 6.8 eV and 6.7 at 8.8 eV."]}, "run_times": {"this_property": ["Our DFT code, HSE06 single point with band energies (6 atoms, 32 k-points, bands at 2 k-points): 34 s on 16 vCPUs (Intel Xeon).", "Our DFT code, r²SCAN+rVV10 single point with independent-particle optics (6 atoms, 108 k-points, 72 bands, k·p interpolation between the k-points): 80 s on 4 vCPUs (Intel Xeon).", "Our DFT code, r²SCAN+rVV10 single point with independent-particle optics (6 atoms, 108 k-points, 1 k-point for the optics, 24 empty bands): 37 s on 4 vCPUs (Intel Xeon).", "Together these used 17 vCPU-minutes."]}}